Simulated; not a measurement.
{"material": "amorphous B₀.₆Hf₀.₄O₁.₇ on monolayer MoTe₂", "family": "amorphous insulators on monolayer channels", "design": {"channel": "MoTe2", "host": "B", "guest": "Hf", "share": 0.4, "nitrogen": 0}, "what": "one periodic stack of amorphous B₀.₆Hf₀.₄O₁.₇ and monolayer MoTe₂, with two interfaces", "formula": "Hf24Mo12B36H8O106Te24", "method": "A stack is periodic, with one perfect trigonal prismatic sheet of 12 formula units between the two faces of a film of the insulator. The film was melted and quenched alone by the learned potential PET-MAD, with every mass set to 25 u, and four hydrogens on each face, which extra anions balance (two H₂O in an oxide). Restraints kept it within 21 Å, the anions apart, and each hydrogen on an anion near its face. That potential, with D3's dispersion, laid the sheet on the film and set the stack's height. Then r²SCAN+rVV10 relaxed its atoms for up to about eight steps at Γ, and r²SCAN at one other k-point lined up the sheet and the film's middle by the potentials at their atoms. The insulator's edges are medians over 6 cells of the glass alone, which PET-MAD quenched and r²SCAN relaxed. They are from PBE0 with 1/ε∞ of exact exchange, in one snapshot of PET-MAD's zero-point and 300 K vibrations. The sheet is cut from the 2H crystal, as r²SCAN+rVV10 relaxes that. Its edges are the free sheet's in HSE06, each moved as spin–orbit coupling moves r²SCAN's. The code is our DFT code, but for the crystal, the spin–orbit shifts and the glass's ε∞, which are VASP's.", "check_against_measurements": {"summary": "This method failed its check, against 20 barriers for holes by photoemission on MoS₂ and WS₂ of one or more layers. A change of insulator was 1.31 eV off (root mean square), where 0.5 was allowed and predicting no change gives 1.28. The values were 1.0 eV off, and the worst, one each of TiO₂ and ZnO, 2.5 eV. Three changes of channel on silica were 0.95 eV off, against 0.57. Six conduction edges by internal photoemission were from 0.4 eV too low to 1.4 eV too high. These figures are from before hydrogen was tethered to the anions in the melt. The channel's gap, which the barrier for electrons subtracts, is unchecked, as are the density, the permittivity and the bonds.", "properties": {}}, "caveats": ["The barriers rest on the dipoles of the film's faces, which the potential and the assumed amount of hydrogen set, and the standard errors leave that out. The potential feels no long-range field, and nothing keeps a film unpolarised. So a stack's barriers are for the film's middle, between faces whose own can differ by 2 eV. An insulator that is grown on a sheet may meet it quite differently, and its screening of the sheet's gap isn't included.", "A stack has a gap if r²SCAN gives it over 0.3 eV at its one k-point. The others are averaged in, and the mean is unsound if they are the majority.", "By our own rule, a cell is partly crystallised if its cations' strongest Bragg peak is over half a perfect crystal's. Glassy ones have 0.15 to 0.4 of it, and some lie between.", "The hybrid's gaps of these glasses can miss those of real films by about 2 eV either way. Silica's is 9.9 eV against a measured 8.9 (Afanas'ev and Stesmans, 2000).", "The quick quench leaves defects in some films, such as molecules of water, or silicon with under four anions."], "this_stack": {"electron_barrier_ev": 1.248, "hole_barrier_ev": 5.266, "r2scan_gap_at_one_k_point_ev": 1.343}, "mean_of_all_stacks": {"electron_barrier_ev": 2.137, "hole_barrier_ev": 4.378, "percent_with_a_gap": 100.0}, "partly_crystallised": false, "strongest_bragg_peak_of_the_cations": 0.152, "closest_pair_across_without_hydrogen": {"atoms": "Te–O", "angstrom": 3.09}, "hydrogens_on_no_anion": 0, "oxygens_with_two_or_more_hydrogens": 1, "quench_ps": 14.4, "structure_from_learned_potential": {"lattice_angstrom": [[12.271, 0.0, 0.0], [-6.135, 10.627, 0.0], [0.0, 0.0, 26.097]], "sites_fractional": [["Mo", 0.164, 0.6594, 0.0625], ["Te", 0.8299, 0.3255, 0.994], ["Te", 0.8295, 0.3266, 0.1319], ["Mo", 0.3305, 0.9916, 0.0623], ["Te", 0.9965, 0.6569, 0.9935], ["Te", 0.9973, 0.6603, 0.131], ["Mo", 0.1636, 0.1586, 0.062], ["Te", 0.8305, 0.827, 0.9926], ["Te", 0.8312, 0.826, 0.1306], ["Mo", 0.3304, 0.4924, 0.0619], ["Te", 0.9969, 0.1604, 0.9939], ["Te", 0.9961, 0.1589, 0.1306], ["Mo", 0.4966, 0.8254, 0.0624], ["Te", 0.1627, 0.4918, 0.9935], ["Te", 0.1643, 0.4929, 0.1314], ["Mo", 0.4967, 0.3264, 0.0621], ["Te", 0.1644, 0.9924, 0.9932], ["Te", 0.1626, 0.9891, 0.1297], ["Mo", 0.6643, 0.6598, 0.0621], ["Te", 0.3294, 0.3249, 0.993], ["Te", 0.3309, 0.3268, 0.1306], ["Mo", 0.8304, 0.9925, 0.0621], ["Te", 0.497, 0.6591, 0.9932], ["Te", 0.4969, 0.6585, 0.1308], ["Mo", 0.6635, 0.1598, 0.0628], ["Te", 0.3301, 0.8252, 0.9935], ["Te", 0.3303, 0.8258, 0.1315], ["Mo", 0.8299, 0.4926, 0.0627], ["Te", 0.497, 0.159, 0.9936], ["Te", 0.4957, 0.1596, 0.1314], ["Mo", 0.9965, 0.825, 0.0613], ["Te", 0.6637, 0.4928, 0.9935], ["Te", 0.6634, 0.4931, 0.1313], ["Mo", 0.9964, 0.3269, 0.0629], ["Te", 0.6636, 0.9929, 0.9938], ["Te", 0.6633, 0.9922, 0.1312], ["Hf", 0.434, 0.7511, 0.7542], ["B", 0.4927, 0.2822, 0.4702], ["O", 0.7815, 0.0824, 0.6731], ["Hf", 0.5249, 0.7332, 0.6356], ["O", 0.1517, 0.1738, 0.3052], ["O", 0.9418, 0.7179, 0.534], ["Hf", 0.4111, 0.8031, 0.4111], ["O", 0.8009, 0.8801, 0.365], ["O", 0.3054, 0.5795, 0.7266], ["Hf", 0.5886, 0.8004, 0.5169], ["O", 0.1286, 0.3495, 0.418], ["B", 0.3118, 0.2049, 0.7455], ["O", 0.6079, 0.1474, 0.5382], ["B", 0.6663, 0.4914, 0.3461], ["B", 0.9539, 0.4761, 0.499], ["B", 0.1745, 0.6147, 0.5374], ["B", 0.2254, 0.1571, 0.269], ["O", 0.6297, 0.6798, 0.4834], ["O", 0.9157, 0.9679, 0.2609], ["O", 0.4964, 0.4583, 0.56], ["O", 0.2809, 0.7203, 0.3521], ["O", 0.2681, 0.1701, 0.3969], ["Hf", 0.1522, 0.315, 0.7831], ["O", 0.9159, 0.431, 0.6196], ["O", 0.4318, 0.1056, 0.3693], ["B", 0.2778, 0.5504, 0.4729], ["B", 0.8437, 0.6019, 0.284], ["O", 0.3264, 0.149, 0.283], ["O", 0.8321, 0.6843, 0.6211], ["O", 0.8949, 0.1376, 0.4811], ["O", 0.9952, 0.803, 0.6968], ["O", 0.7762, 0.2778, 0.4233], ["O", 0.963, 0.5172, 0.735], ["Hf", 0.9002, 0.5852, 0.5866], ["O", 0.4136, 0.1649, 0.4901], ["O", 0.682, 0.5949, 0.376], ["O", 0.6043, 0.0332, 0.7224], ["B", 0.2504, 0.7944, 0.3196], ["O", 0.4857, 0.8663, 0.4859], ["Hf", 0.24, 0.9864, 0.3965], ["O", 0.2548, 0.7258, 0.5583], ["O", 0.3696, 0.4146, 0.3804], ["Hf", 0.7864, 0.0114, 0.6077], ["B", 0.0808, 0.8042, 0.6652], ["O", 0.9652, 0.5368, 0.4493], ["O", 0.2001, 0.3108, 0.527], ["O", 0.3571, 0.5024, 0.4732], ["O", 0.5582, 0.7234, 0.7129], ["Hf", 0.9313, 0.2662, 0.4228], ["B", 0.5304, 0.3537, 0.7484], ["O", 0.2717, 0.4885, 0.3205], ["O", 0.4473, 0.061, 0.6838], ["B", 0.3457, 0.4367, 0.3292], ["O", 0.9773, 0.0912, 0.5838], ["O", 0.2058, 0.8631, 0.3414], ["O", 0.0385, 0.0368, 0.9001], ["O", 0.2231, 0.1986, 0.7756], ["O", 0.3943, 0.3939, 0.2942], ["O", 0.6176, 0.3199, 0.4578], ["B", 0.2466, 0.2773, 0.6656], ["B", 0.0312, 0.4604, 0.7239], ["O", 0.5983, 0.8933, 0.5917], ["O", 0.6235, 0.6123, 0.6487], ["O", 0.3967, 0.8951, 0.748], ["Hf", 0.7442, 0.287, 0.5768], ["O", 0.189, 0.145, 0.2187], ["O", 0.7925, 0.1257, 0.8002], ["O", 0.353, 0.9794, 0.58], ["O", 0.0864, 0.4754, 0.6755], ["Hf", 0.0152, 0.2588, 0.5426], ["O", 0.4933, 0.2219, 0.627], ["Hf", 0.8811, 0.7605, 0.3667], ["B", 0.0254, 0.431, 0.6304], ["O", 0.4964, 0.7009, 0.4048], ["Hf", 0.8215, 0.4777, 0.7819], ["O", 0.9826, 0.3443, 0.3494], ["O", 0.6352, 0.4199, 0.7775], ["O", 0.8084, 0.3257, 0.8129], ["O", 0.8898, 0.601, 0.8373], ["O", 0.9061, 0.7085, 0.4459], ["O", 0.8418, 0.967, 0.8135], ["B", 0.5408, 0.1596, 0.6551], ["Hf", 0.1641, 0.5208, 0.3628], ["O", 0.2029, 0.9104, 0.6635], ["Hf", 0.9828, 0.0475, 0.3265], ["O", 0.7404, 0.9434, 0.4419], ["O", 0.7442, 0.824, 0.6294], ["O", 0.253, 0.6089, 0.4342], ["O", 0.7772, 0.2406, 0.73], ["O", 0.2537, 0.3722, 0.7028], ["O", 0.9392, 0.6305, 0.3741], ["O", 0.5127, 0.9593, 0.3699], ["O", 0.0504, 0.5731, 0.5349], ["O", 0.079, 0.5618, 0.3074], ["O", 0.4042, 0.6631, 0.8196], ["Hf", 0.2451, 0.2882, 0.4478], ["B", 0.7433, 0.7111, 0.632], ["B", 0.5029, 0.0574, 0.3885], ["Hf", 0.5314, 0.5684, 0.4282], ["O", 0.1488, 0.9506, 0.4623], ["O", 0.4001, 0.7863, 0.6593], ["B", 0.7278, 0.8663, 0.7995], ["B", 0.9347, 0.7761, 0.4928], ["O", 0.3366, 0.9193, 0.4404], ["B", 0.9376, 0.6175, 0.4253], ["O", 0.8381, 0.4376, 0.5264], ["O", 0.9784, 0.3703, 0.4915], ["B", 0.6592, 0.243, 0.4394], ["B", 0.481, 0.994, 0.7204], ["O", 0.7103, 0.4325, 0.6034], ["Hf", 0.4472, 0.0242, 0.5055], ["O", 0.5299, 0.4183, 0.7046], ["O", 0.0047, 0.1797, 0.8201], ["O", 0.1187, 0.2026, 0.6492], ["O", 0.4706, 0.6604, 0.5635], ["O", 0.5705, 0.1122, 0.4353], ["O", 0.8104, 0.6328, 0.7362], ["O", 0.9184, 0.1876, 0.2861], ["O", 0.7672, 0.9515, 0.5284], ["O", 0.4325, 0.2384, 0.761], ["Hf", 0.2809, 0.8163, 0.6211], ["Hf", 0.3013, 0.0848, 0.6306], ["O", 0.9237, 0.5746, 0.2574], ["O", 0.9855, 0.7871, 0.7851], ["B", 0.9272, 0.7386, 0.7395], ["B", 0.3869, 0.5438, 0.8135], ["O", 0.277, 0.4401, 0.8287], ["B", 0.8022, 0.9686, 0.3959], ["O", 0.478, 0.5289, 0.7885], ["O", 0.9214, 0.379, 0.2666], ["O", 0.0093, 0.8043, 0.8738], ["O", 0.5807, 0.374, 0.3598], ["B", 0.8078, 0.0142, 0.484], ["O", 0.0745, 0.7122, 0.6324], ["O", 0.0361, 0.9368, 0.3639], ["O", 0.2749, 0.8003, 0.2684], ["O", 0.0824, 0.3923, 0.5952], ["Hf", 0.403, 0.2642, 0.3428], ["B", 0.2996, 0.4998, 0.6897], ["O", 0.9487, 0.8961, 0.4896], ["O", 0.7154, 0.7533, 0.7908], ["B", 0.8822, 0.094, 0.8115], ["O", 0.4489, 0.3628, 0.46], ["Hf", 0.341, 0.4611, 0.5673], ["B", 0.9759, 0.5083, 0.278], ["O", 0.0509, 0.3879, 0.7573], ["O", 0.7358, 0.5026, 0.3032], ["B", 0.7969, 0.2335, 0.7814], ["O", 0.8848, 0.0938, 0.3823], ["O", 0.8692, 0.7224, 0.2926], ["O", 0.6229, 0.8832, 0.7926], ["B", 0.0683, 0.9925, 0.4743], ["O", 0.2277, 0.5433, 0.521], ["B", 0.0856, 0.1189, 0.6102], ["O", 0.2856, 0.1858, 0.6921], ["O", 0.6611, 0.1878, 0.6514], ["O", 0.3349, 0.3253, 0.6236], ["O", 0.8371, 0.19, 0.5766], ["B", 0.7143, 0.1331, 0.697], ["Hf", 0.5482, 0.4199, 0.6245], ["O", 0.1565, 0.0679, 0.5948], ["B", 0.9404, 0.3064, 0.3004], ["B", 0.9577, 0.7278, 0.8319], ["O", 0.0991, 0.115, 0.4695], ["O", 0.3549, 0.5429, 0.6418], ["Hf", 0.6245, 0.6096, 0.7425], ["H", 0.3032, 0.7428, 0.259], ["H", 0.8908, 0.1662, 0.2511], ["H", 0.1079, 0.1386, 0.2158], ["H", 0.8898, 0.8803, 0.2555], ["H", 0.6529, 0.9736, 0.7898], ["H", 0.038, 0.0865, 0.8713], ["H", 0.0269, 0.9592, 0.8852], ["H", 0.9903, 0.7541, 0.9044]]}, "structure_after_r2scan": {"lattice_angstrom": [[12.271, 0.0, 0.0], [-6.135, 10.627, 0.0], [0.0, 0.0, 26.097]], "sites_fractional": [["Mo", 0.2054, 0.6594, 0.0523], ["Te", 0.8682, 0.326, 0.9824], ["Te", 0.8669, 0.3256, 0.1218], ["Mo", 0.3674, 0.9895, 0.0521], ["Te", 0.0351, 0.6575, 0.9851], ["Te", 0.0351, 0.6592, 0.12], ["Mo", 0.2045, 0.1594, 0.0517], ["Te", 0.868, 0.8263, 0.9823], ["Te", 0.8687, 0.8262, 0.1209], ["Mo", 0.3662, 0.4897, 0.0516], ["Te", 0.0352, 0.1621, 0.9842], ["Te", 0.034, 0.1595, 0.1189], ["Mo", 0.5347, 0.8274, 0.0517], ["Te", 0.2014, 0.4924, 0.9826], ["Te", 0.2028, 0.493, 0.1217], ["Mo", 0.5348, 0.3283, 0.0516], ["Te", 0.2038, 0.993, 0.9828], ["Te", 0.2023, 0.9911, 0.1207], ["Mo", 0.7037, 0.6592, 0.0518], ["Te", 0.3678, 0.3252, 0.9819], ["Te", 0.3687, 0.3259, 0.1211], ["Mo", 0.8656, 0.9906, 0.0515], ["Te", 0.5349, 0.6587, 0.9835], ["Te", 0.5347, 0.6586, 0.1198], ["Mo", 0.704, 0.1595, 0.0518], ["Te", 0.3684, 0.8254, 0.9823], ["Te", 0.3693, 0.8256, 0.1217], ["Mo", 0.8647, 0.4891, 0.0522], ["Te", 0.5351, 0.1591, 0.9837], ["Te", 0.5352, 0.1597, 0.12], ["Mo", 0.0352, 0.8282, 0.0516], ["Te", 0.7016, 0.4926, 0.9824], ["Te", 0.7008, 0.4925, 0.1214], ["Mo", 0.0343, 0.3301, 0.0525], ["Te", 0.7013, 0.9926, 0.9822], ["Te", 0.7014, 0.9924, 0.121], ["Hf", 0.4253, 0.7539, 0.7536], ["B", 0.4815, 0.278, 0.4754], ["O", 0.7638, 0.0798, 0.6761], ["Hf", 0.5149, 0.7345, 0.6342], ["O", 0.1391, 0.171, 0.3029], ["O", 0.9391, 0.7194, 0.5351], ["Hf", 0.3951, 0.8042, 0.4196], ["O", 0.7925, 0.8787, 0.368], ["O", 0.299, 0.5781, 0.7278], ["Hf", 0.5775, 0.7839, 0.5076], ["O", 0.117, 0.3458, 0.4221], ["B", 0.3033, 0.2056, 0.7465], ["O", 0.5972, 0.1487, 0.5428], ["B", 0.657, 0.493, 0.3498], ["B", 0.9455, 0.4749, 0.5015], ["B", 0.165, 0.6107, 0.542], ["B", 0.2193, 0.154, 0.2696], ["O", 0.6353, 0.6607, 0.4887], ["O", 0.9075, 0.9628, 0.2642], ["O", 0.4841, 0.4534, 0.5613], ["O", 0.2743, 0.7189, 0.3569], ["O", 0.2553, 0.1709, 0.3998], ["Hf", 0.1462, 0.3199, 0.7845], ["O", 0.9071, 0.4331, 0.6225], ["O", 0.4209, 0.1042, 0.3754], ["B", 0.2675, 0.5451, 0.476], ["B", 0.8326, 0.5994, 0.287], ["O", 0.3138, 0.1417, 0.2909], ["O", 0.8221, 0.6882, 0.6196], ["O", 0.8771, 0.1346, 0.4848], ["O", 0.9785, 0.8059, 0.6956], ["O", 0.7644, 0.2758, 0.427], ["O", 0.9587, 0.5243, 0.7362], ["Hf", 0.8913, 0.5872, 0.5884], ["O", 0.402, 0.1625, 0.4956], ["O", 0.6726, 0.5974, 0.3792], ["O", 0.5926, 0.0442, 0.7284], ["B", 0.2438, 0.7938, 0.3244], ["O", 0.4755, 0.872, 0.4925], ["Hf", 0.226, 0.9859, 0.3988], ["O", 0.2446, 0.7162, 0.567], ["O", 0.3624, 0.418, 0.3848], ["Hf", 0.7661, 0.0088, 0.6101], ["B", 0.0677, 0.8076, 0.6661], ["O", 0.9572, 0.5344, 0.4512], ["O", 0.1874, 0.3064, 0.5307], ["O", 0.3453, 0.4947, 0.4774], ["O", 0.549, 0.7237, 0.7125], ["Hf", 0.9196, 0.2643, 0.4256], ["B", 0.5236, 0.3527, 0.7489], ["O", 0.2629, 0.4882, 0.3247], ["O", 0.4345, 0.0581, 0.6837], ["B", 0.3369, 0.4365, 0.3333], ["O", 0.9606, 0.0855, 0.5861], ["O", 0.1921, 0.855, 0.3478], ["O", 0.0878, 0.0529, 0.8869], ["O", 0.2184, 0.2053, 0.7771], ["O", 0.3849, 0.3918, 0.2988], ["O", 0.6072, 0.3176, 0.4636], ["B", 0.2336, 0.2743, 0.6668], ["B", 0.0261, 0.4664, 0.7254], ["O", 0.5814, 0.8973, 0.5965], ["O", 0.6123, 0.6125, 0.647], ["O", 0.3836, 0.8964, 0.7495], ["Hf", 0.7347, 0.2892, 0.5802], ["O", 0.2027, 0.1481, 0.2183], ["O", 0.7854, 0.1295, 0.8031], ["O", 0.3412, 0.9761, 0.5831], ["O", 0.0813, 0.4805, 0.6767], ["Hf", 0.0015, 0.2536, 0.5459], ["O", 0.4824, 0.2223, 0.6283], ["Hf", 0.874, 0.7615, 0.3685], ["B", 0.0168, 0.4332, 0.6323], ["O", 0.4984, 0.7118, 0.4316], ["Hf", 0.8163, 0.4814, 0.7836], ["O", 0.9715, 0.344, 0.3527], ["O", 0.6296, 0.4118, 0.7772], ["O", 0.8099, 0.3333, 0.8153], ["O", 0.8843, 0.6051, 0.8382], ["O", 0.8979, 0.7064, 0.4475], ["O", 0.8326, 0.9692, 0.8169], ["B", 0.5291, 0.1596, 0.6566], ["Hf", 0.1536, 0.5215, 0.365], ["O", 0.1902, 0.9129, 0.6656], ["Hf", 0.974, 0.0487, 0.3272], ["O", 0.7292, 0.9391, 0.4444], ["O", 0.7315, 0.8246, 0.6301], ["O", 0.2452, 0.6046, 0.4371], ["O", 0.7737, 0.2457, 0.7325], ["O", 0.2416, 0.3706, 0.7033], ["O", 0.9267, 0.6247, 0.3758], ["O", 0.4992, 0.955, 0.3764], ["O", 0.0424, 0.5725, 0.537], ["O", 0.0743, 0.5635, 0.3083], ["O", 0.4021, 0.6679, 0.8187], ["Hf", 0.2318, 0.2852, 0.4517], ["B", 0.7314, 0.7119, 0.631], ["B", 0.4909, 0.0546, 0.3943], ["Hf", 0.5266, 0.5562, 0.4352], ["O", 0.1374, 0.9527, 0.4651], ["O", 0.3896, 0.7837, 0.664], ["B", 0.7202, 0.8705, 0.8007], ["B", 0.9255, 0.7742, 0.4942], ["O", 0.3221, 0.9159, 0.4451], ["B", 0.9278, 0.6141, 0.4269], ["O", 0.8299, 0.438, 0.5289], ["O", 0.9688, 0.3684, 0.4945], ["B", 0.6482, 0.241, 0.4442], ["B", 0.4684, 0.997, 0.7231], ["O", 0.7012, 0.4353, 0.6057], ["Hf", 0.4386, 0.0206, 0.511], ["O", 0.5212, 0.4208, 0.7063], ["O", 0.9979, 0.1819, 0.8196], ["O", 0.1054, 0.1995, 0.6504], ["O", 0.466, 0.661, 0.5614], ["O", 0.56, 0.1104, 0.4406], ["O", 0.7996, 0.6343, 0.7367], ["O", 0.906, 0.1856, 0.2899], ["O", 0.7455, 0.9444, 0.5306], ["O", 0.4242, 0.2373, 0.7606], ["Hf", 0.2713, 0.8169, 0.6265], ["Hf", 0.2891, 0.0854, 0.6311], ["O", 0.9133, 0.5733, 0.2612], ["O", 0.9835, 0.7853, 0.7833], ["B", 0.9171, 0.7395, 0.7393], ["B", 0.3835, 0.5479, 0.8147], ["O", 0.2717, 0.4457, 0.829], ["B", 0.7942, 0.9672, 0.3988], ["O", 0.4752, 0.5301, 0.7912], ["O", 0.914, 0.3793, 0.2694], ["O", 0.0436, 0.8064, 0.8684], ["O", 0.5718, 0.3773, 0.3662], ["B", 0.7916, 0.0109, 0.4873], ["O", 0.0632, 0.7138, 0.635], ["O", 0.0289, 0.9394, 0.3665], ["O", 0.2748, 0.8103, 0.2742], ["O", 0.0704, 0.3908, 0.5971], ["Hf", 0.3944, 0.264, 0.347], ["B", 0.29, 0.4992, 0.6903], ["O", 0.9347, 0.8924, 0.4907], ["O", 0.7081, 0.7578, 0.791], ["B", 0.8744, 0.0966, 0.814], ["O", 0.4385, 0.3594, 0.4638], ["Hf", 0.3299, 0.459, 0.5687], ["B", 0.9682, 0.5085, 0.28], ["O", 0.0454, 0.3939, 0.7587], ["O", 0.7233, 0.5013, 0.3066], ["B", 0.7938, 0.239, 0.7842], ["O", 0.8755, 0.0926, 0.3861], ["O", 0.858, 0.7202, 0.2958], ["O", 0.6162, 0.8873, 0.7913], ["B", 0.054, 0.9915, 0.4767], ["O", 0.2188, 0.5411, 0.5239], ["B", 0.0693, 0.1129, 0.6121], ["O", 0.2723, 0.1821, 0.6935], ["O", 0.651, 0.1929, 0.6552], ["O", 0.3223, 0.3207, 0.625], ["O", 0.8256, 0.1908, 0.5797], ["B", 0.7036, 0.1369, 0.7012], ["Hf", 0.538, 0.4203, 0.6262], ["O", 0.1391, 0.0605, 0.5969], ["B", 0.9298, 0.3057, 0.3033], ["B", 0.9668, 0.7298, 0.831], ["O", 0.0821, 0.1134, 0.4728], ["O", 0.3445, 0.5419, 0.642], ["Hf", 0.6161, 0.6146, 0.7436], ["H", 0.3088, 0.7598, 0.2617], ["H", 0.8789, 0.1627, 0.2547], ["H", 0.1268, 0.1462, 0.2068], ["H", 0.8763, 0.8768, 0.2538], ["H", 0.6437, 0.9773, 0.7909], ["H", 0.0539, 0.0854, 0.8616], ["H", 0.0761, 0.9745, 0.8731], ["H", 0.0358, 0.7608, 0.8999]]}, "definitions": "The barrier for holes is the channel's valence edge less the insulator's, and that for electrons is the insulator's conduction edge less the channel's. By our own rule, the glass's valence edge passes over one filled level for every 20 anions, which in oxides usually puts it 0.2 to 0.7 eV under the highest, and with nitrogen can put it further. Its conduction edge passes over up to as many empty levels that are spread over fewer than ten atoms.", "run_times": ["r²SCAN and HSE06 on the channel in our DFT code, 2 runs (3 to 12 atoms): 17 to 235 s each on 16 vCPUs (AMD EPYC, Intel Xeon).", "melt, quench and vibrations of the glass with PET-MAD, 6 runs (116 atoms): 936 to 1,379 s each on 4 vCPUs (Intel Xeon).", "r²SCAN relaxation of the glass in our DFT code, 6 runs (116 atoms): 225 to 926 s each on 16 vCPUs (AMD EPYC).", "levels of the glass in our DFT code, once with HSE06 and twice with dielectric-dependent PBE0, 6 runs (116 atoms): 407 to 708 s each on 16 vCPUs (AMD EPYC, Intel Xeon).", "melt and quench of the film with PET-MAD, 16 runs (174 atoms): 967 to 1,529 s each on 4 vCPUs (Intel Xeon).", "relaxation of the sheet on the film with PET-MAD and D3, 16 runs (210 atoms): 500 to 803 s each on 4 vCPUs (AMD EPYC).", "r²SCAN+rVV10 relaxation of the stack in our DFT code, 16 runs (210 atoms): 131 to 244 s each on 16 vCPUs (AMD EPYC)."]}